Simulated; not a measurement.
{"formula": "BaVS3", "space_group": "Cc", "property": "band gap", "method": {"name": "HSE06, without phonons or spin–orbit coupling", "program": "dft", "known_error": "In our tests on 44 magnetic insulators of 3d metals, HSE06 missed the measured gap, mostly an edge of absorption, by 0.7 eV on average, and was usually too wide."}, "notes": ["HSE06 can open a false gap in a magnetic chalcogenide, pnictide or intermetallic compound of V, Cr, Fe, Co or Ni that is really a metal, or make a real gap far too wide: in one of our tests three times the measured one.", "The remaining notes are on the crystal's structure and ground state.", "r²SCAN can choose the wrong magnetic order, or give one to a crystal that really has none."], "values": {"band_gap_eV": 2.1, "gap_type": "direct", "valence_top_at": "Γ", "conduction_bottom_at": "Γ", "least_direct_gap_eV": 2.1}, "structure": {"cell": {"a": 6.882, "b": 11.819, "c": 5.922, "beta": 99.84}, "sites": [["Ba", "4a", 0, 0.1703, 0], ["V", "4a", 0.0161, 0.457, 0.6855], ["S", "4a", 0.017, 0.2975, 0.5146], ["S", "4a", 0.2461, 0.4381, 0.0302], ["S", "4a", 0.2834, 0.0593, 0.4337]], "relaxed_in": "r²SCAN", "starting_structure": "a calculated one from the Materials Project"}, "ground_state": {"method": "r²SCAN", "program": "dft", "energy_above_hull_meV_per_atom": 6, "band_gap_eV": 0.73, "magnetic_order": "ferromagnetic"}, "notes_on_the_results": {"notes": ["Both edges belong to the majority spin.", "The remaining notes are on the crystal's structure and ground state.", "The crystal's relaxation began in space group C222_1 with 10 atoms in the primitive cell, and didn't keep that symmetry."]}, "run_times": {"this_property": ["HSE06 single point with band energies (10 atoms, 36 k-points, bands at 10 k-points, spin-polarised): 63 s on 16 vCPUs (AMD EPYC)."]}}